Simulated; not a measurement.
{"formula": "Cs2B6H6", "space_group": "Fm-3m", "property": "Bader charges", "method": {"name": "r²SCAN, with Bader's analysis of the density", "program": "our DFT code", "known_error": "In our tests on over 100 crystals, our DFT code's and VASP's mean charges of an element differed by 0.01 e in the median, and by about 0.3 e at most, in perchlorates, where our DFT code's match a calculation with all the electrons."}, "notes": ["A Bader charge is not an oxidation state: in a salt it's usually smaller, and in an alloy it also counts how the atoms share the space.", "Our own script averages the atoms' charges, and gives any maximum of the density on a bond between two like atoms of a non-metal or metalloid to those atoms.", "The remaining notes are on the crystal's structure and ground state.", "The gap in r²SCAN is typically 20 to 30% too narrow, by our tests."], "structure": {"cell": {"a": 9.575}, "sites": [["Cs", "8c", 0.25, 0.25, 0.25], ["B", "24e", 0.1273, 0, 0], ["H", "24e", 0.2531, 0, 0]], "relaxed_in": "r²SCAN", "starting_structure": "a measured one from the Crystallography Open Database"}, "values": {"mean_charges_e": {"Cs": 0.86, "B": 0.4, "H": -0.69}, "mean_basin_volumes_Å3": {"Cs": 39.2, "B": 8.5, "H": 13.8}}, "ground_state": {"method": "r²SCAN", "program": "our DFT code", "energy_above_hull_meV_per_atom": 28, "magnetic_order": "none"}, "notes_on_the_results": {"notes": ["The basins leave out 3% of the cell, where the density is under 0.001 electrons per bohr³."]}, "run_times": {"this_property": ["Our DFT code, r²SCAN single point with Bader charges (14 atoms, 6×6×6 k-mesh): 12 s on 4 vCPUs (AMD EPYC)."]}}